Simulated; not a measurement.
{"formula": "K2NpSnSe4", "space_group": "P2/m", "property": "Bader charges", "method": {"name": "r²SCAN+rVV10, with Bader's analysis of the density", "program": "our DFT code", "known_error": "In our tests on over 100 crystals, our DFT code's and VASP's mean charges of an element differed by 0.01 e in the median, and by about 0.3 e at most, in perchlorates, where our DFT code's match a calculation with all the electrons."}, "notes": ["Sites are numbered by element in the order of the structure's list, and are given only where an element's atoms differ by 0.05 e or more.", "A Bader charge is not an oxidation state: in a salt it's usually smaller, and in an alloy it also counts how the atoms share the space.", "Our own script averages the atoms' charges, and gives any maximum of the density on a bond between two like atoms of a non-metal or metalloid to those atoms.", "The values leave out spin–orbit coupling.", "The remaining notes are on the crystal's structure and ground state.", "A partly filled 5f shell has several states in r²SCAN, and a calculation can end in one that is up to 0.1 eV per atom above the lowest, with another gap and another ranking of the magnetic orders.", "The ground state's moments on neptunium are the spins alone, without the orbital moments that spin–orbit coupling brings. The real moments on neptunium, and their order, may be quite different, or they may vanish.", "r²SCAN puts the filled 5f levels of neptunium too high and the empty ones too low, so the real gap may be much wider than r²SCAN's.", "r²SCAN+rVV10 can choose the wrong magnetic order, or give one to a crystal that really has none."], "values": {"mean_charges_e": {"K": 0.8, "Np": 1.89, "Sn": 0.98, "Se": -1.11}, "charges_of_unlike_sites_e": {"Se1": -1.15, "Se2": -1.08}, "mean_basin_volumes_Å3": {"K": 21.7, "Np": 20.9, "Sn": 23.8, "Se": 37.4}}, "structure": {"cell": {"a": 7.511, "b": 4.262, "c": 7.798, "beta": 107.71}, "sites": [["K", "1a", 0, 0, 0], ["K", "1e", 0.5, 0.5, 0], ["Np", "1f", 0, 0.5, 0.5], ["Sn", "1g", 0.5, 0, 0.5], ["Se", "2m", 0.2249, 0, 0.7065], ["Se", "2n", 0.2458, 0.5, 0.2926]], "relaxed_in": "r²SCAN+rVV10", "starting_structure": "a calculated one from the Alexandria database"}, "ground_state": {"method": "r²SCAN+rVV10", "program": "our DFT code", "energy_above_hull_meV_per_atom": 13, "magnetic_order": "antiferromagnetic"}, "run_times": {"this_property": ["Our DFT code, r²SCAN+rVV10 single point with Bader charges (16 atoms, 80 k-points, spin-polarised): 3.7 min on 16 vCPUs (Intel Xeon)."]}}